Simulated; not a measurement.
{"formula": "GeO2", "space_group": "P4_2/mnm", "property": "a dopant's or impurity's charge states, levels and formation energy", "of": {"defect": "interstitial Si"}, "series": ["Guests between the atoms in GeO2 (P4_2/mnm)", "Si between the atoms in different crystals"], "results": {"r²SCAN": {"method": {"name": "r²SCAN supercell at one k-point, searched from several starting structures in PBEsol, corrected for its size, and set against HSE06's band edges, with the energies of the states that are stable or nearly so from a larger supercell of 234 atoms", "program": "VASP 6.6.1 for the supercells and the alignment of the band edges, and our DFT code for the host's permittivities, gap in HSE06 and competing phases, with our own scripts for the search, the relaxations and the size correction", "known_error": "As it's run here, against 10 measured levels of interstitials (all in Si or Ge), this method was 0.08 eV off on average, or 7% of the gap (18% at worst), where guessing mid-gap is 27% off. Any that it didn't find in the gap (2) count as at its edge. That passed our mark. The tests of the method as it's run here weren't blind: the calculation, and our rules for which values count, were refined after results on those cases had been seen, though nothing was fitted to them. Formation energies were checked only for 8 interstitial 3d metals in Si, and were 0.43 eV (16%) from measured ones on average, and mostly too low.", "formation_energies": "They are VASP's, all lowered by 0.50 eV, which is our DFT code's difference from it on single points at a charge of +4, each with its own elements. That is because VASP's PAW files here are lighter. The codes' difference can change with the guest's valence and bonds, so at another charge most of that shift may not apply."}, "values": {"host_band_gap_in_HSE06_eV": 3.76, "stable_charges": [4, 2, 1, 0], "further_charges_may_be_stable": true, "transition_levels": [{"charges": "+4/+2", "above_valence_band_eV": 2.71, "below_conduction_band_eV": 1.05}, {"charges": "+2/+1", "rests_on": "a hydrogen-like model with r²SCAN's band mass", "above_valence_band_eV": 3.67, "below_conduction_band_eV": 0.09, "kind": "shallow donor"}, {"charges": "+1/0", "rests_on": "a hydrogen-like model with r²SCAN's band mass", "above_valence_band_eV": 3.73, "below_conduction_band_eV": 0.02, "kind": "shallow donor"}], "formation_energy_with_fermi_level_at_valence_band_top_eV": {"+4": -5.07, "+3": -1.99, "+2": 0.35, "+1": 4.01, "0": 7.75}, "formation_energy_with_fermi_level_in_mid_gap_eV": 2.44, "growth_for_these_energies": {"favours_the_defect": "most", "chemical_potentials_from_elements_at_0_K_eV": {"Si": -3.61}, "in_equilibrium_with": ["elemental Ge", "solid SiO₂ from the Materials Project"]}, "capture_of_a_carrier": {"charge_before": 2, "captures": "hole", "zero_phonon_line_eV": 2.33, "relaxation_energy_eV": 1.46, "mean_phonon_energy_meV": 80, "huang_rhys_factor": 18.3, "classical_barrier_to_nonradiative_capture_eV": 0.13, "emission_peak_if_radiative_eV": 0.88, "emission_width_at_300_K_eV": 0.84}}, "bader_charges": {"method": "Bader's partition of r²SCAN's density in our DFT code, on VASP's structures and spins, in units of e. They are usually much smaller than formal charges.", "by_the_cell's_charge": {"+4": {"guest": 3.32, "nearest_neighbours": [{"element": "O", "count": 4, "mean_charge": -1.48, "in_the_perfect_crystal": -1.3}]}, "+2": {"guest": 3.19, "nearest_neighbours": [{"element": "O", "count": 4, "mean_charge": -1.46, "in_the_perfect_crystal": -1.3}]}}}, "second_code": {"method": "Our DFT code repeated the stable states in r²SCAN as single points on VASP's structures and spins, with its own PAW files and its own energies of the elements. It then searched each for a lower electronic state, with the spin free and the atoms held. The structures, the band edges, any change in a larger supercell and any hydrogen-like estimate are taken from the first calculation, so those aren't checked.", "levels_above_valence_band": {"(+4/+2)": {"VASP_eV": 2.71, "dft_eV": 2.75, "difference_as_percent_of_the_gap": 1.0}}, "formation_energy_from_the_elements_in_mid_gap": {"VASP_eV": -0.67, "dft_eV": -1.17, "difference_as_percent": -74.7}, "search_by_charge": {"+4": "It found no state more than 0.05 eV lower.", "+2": "It found no state more than 0.05 eV lower."}}}, "HSE06": {"method": {"name": "HSE06 supercell at one k-point, with the atoms relaxed from where r²SCAN left them after a search in PBEsol, and corrected for its size, with r²SCAN's changes of energy in a larger supercell of 234 atoms", "program": "Our DFT code, after the semilocal runs in VASP 6.6.1, with our own scripts for the search, the relaxations and the size correction", "known_error": "As it's run here, against 9 measured levels of interstitials (all in Si or Ge), this method was 0.13 eV off on average, or 12% of the gap (28% at worst), where guessing mid-gap is 26% off. Any that it didn't find in the gap (2) count as at its edge. That missed our pass mark, since it lacked over a fifth of the levels. It gave no value for 1 more. The tests of the method as it's run here weren't blind: the calculation, and our rules for which values count, were refined after results on those cases had been seen, though nothing was fitted to them."}, "values": {"host_band_gap_eV": 3.78, "stable_charges": [4, 2, 1, 0], "further_charges_may_be_stable": true, "transition_levels": [{"charges": "+4/+2", "above_valence_band_eV": 2.84, "below_conduction_band_eV": 0.93}, {"charges": "+2/+1", "rests_on": "a hydrogen-like model with r²SCAN's band mass", "above_valence_band_eV": 3.69, "below_conduction_band_eV": 0.09, "kind": "shallow donor"}, {"charges": "+1/0", "rests_on": "a hydrogen-like model with r²SCAN's band mass", "above_valence_band_eV": 3.75, "below_conduction_band_eV": 0.02, "kind": "shallow donor"}]}}, "DD-RSH-CAM": {"method": {"name": "DD-RSH-CAM supercell at one k-point, with the atoms relaxed from where r²SCAN left them after a search in PBEsol, and corrected for its size, with r²SCAN's changes of energy in a larger supercell of 234 atoms", "program": "Our DFT code, after the semilocal runs in VASP 6.6.1, with our own scripts for the search, the relaxations and the size correction", "known_error": "As it's run here, against 9 measured levels of interstitials (all in Si or Ge), this method was 0.23 eV off on average, or 20% of the gap (54% at worst), and mostly too high, where guessing mid-gap is 26% off. Any that it didn't find in the gap (2) count as at its edge. That missed our pass mark, since it lacked over a fifth of the levels. It gave no value for 1 more. The tests of the method as it's run here weren't blind: the calculation, and our rules for which values count, were refined after results on those cases had been seen, though nothing was fitted to them."}, "values": {"host_band_gap_eV": 5.19, "stable_charges": [4, 2, 1, 0], "further_charges_may_be_stable": true, "transition_levels": [{"charges": "+4/+2", "above_valence_band_eV": 3.91, "below_conduction_band_eV": 1.28}, {"charges": "+2/+1", "rests_on": "a hydrogen-like model with r²SCAN's band mass", "above_valence_band_eV": 5.11, "below_conduction_band_eV": 0.09, "kind": "shallow donor"}, {"charges": "+1/0", "rests_on": "a hydrogen-like model with r²SCAN's band mass", "above_valence_band_eV": 5.17, "below_conduction_band_eV": 0.02, "kind": "shallow donor"}]}}}, "formation_energy_from_the_elements_in_mid_gap": {"about": "The guest comes from its element at 0 K, and any atom that it replaces returns to its own, so no compound limits their chemical potentials. The Fermi level is in the middle of HSE06's gap, and each method has its own lowest charge there. The elements have r²SCAN's structures and magnetic orders in each method, but for weak moments and moves worth under 0.05 eV, and any change that r²SCAN found in a larger supercell is added in each. Unless it's noted otherwise, the r²SCAN and rev-vdW-DF2 values are VASP's, shifted by our DFT code's difference from it on single points in r²SCAN. The HSE06 value comes from the same code and supercells as its levels, with no dispersion forces. The rev-vdW-DF2 value comes from single points in VASP on r²SCAN's structures and spins, at each charge within 0.5 eV of the lowest in r²SCAN. HSE06's and rev-vdW-DF2's formation energies haven't been checked against measurements. The shift of VASP's values is 0.50 eV downwards.", "r²SCAN": {"program": "VASP, shifted towards our DFT code", "charge": 4, "energy_eV": -1.17}, "HSE06": {"program": "our DFT code", "charge": 4, "energy_eV": -1.47, "by_charge_with_fermi_level_at_valence_band_top_eV": {"+4": -9.02, "+2": -3.33}}, "rev-vdW-DF2": {"program": "VASP, shifted towards our DFT code", "charge": 4, "energy_eV": -1.08}, "agreement": {"on_the_sign": "they agree", "spread_eV": 0.39, "spread_as_percent_of_the_mean_size": 31}}, "explaining_quantities": {"about": "These are for the first supercell, and the charges that came out stable, except those whose energy is only an estimate. Each functional relaxes from the last one's structure, and stops once it's predicted to gain under 8 meV more (16 in r²SCAN, after its first step), so distances may be a few hundredths of an Å off its own minimum, or still the last one's. One k-point can split bonds that should be equal, by as much as 6% for a soft centre in a narrow gap, and so a splitting of that size doesn't show a real distortion. A guest's move off its site may be false too. Orbitals are Kohn–Sham ones at the supercell's one k-point, which misses the band edges, and count from that functional's own valence-band top with no correction for the cell's charge, so they aren't transition levels. The nearest atoms needn't all be bonded.", "host_band_edges_on_r²SCAN's_structure_with_the_mean_potentials_aligned": {"r²SCAN": {"valence_band_top_eV": 0.0, "conduction_band_bottom_eV": 2.48}, "HSE06": {"valence_band_top_eV": -0.94, "conduction_band_bottom_eV": 2.82}}, "host_static_permittivity_in_r²SCAN_principal_values": [10.5, 14.3, 14.3], "r²SCAN": {"moments_and_shares": "within VASP's atomic spheres", "by_charge": {"+4": {"nearest_atoms_Å": {"O": [1.63, 1.63, 1.72]}, "largest_move_of_a_host_atom_Å": 1.75, "the_cell's_moment_μB": 0, "highest_filled_orbital": {"eV": -0.32, "percent_on_the_guest": 0}, "lowest_empty_orbital": {"eV": 3.33, "percent_on_the_guest": 0}}, "+2": {"nearest_atoms_Å": {"O": [1.65, 1.68, 1.68, 1.85]}, "largest_move_of_a_host_atom_Å": 0.98, "the_cell's_moment_μB": 0, "highest_filled_orbital": {"eV": 1.41, "percent_on_the_guest": 10}, "lowest_empty_orbital": {"eV": 3.55, "percent_on_the_guest": 0}}}}, "HSE06": {"moments_and_shares": "Hirshfeld's and Voronoi's, in our DFT code", "by_charge": {"+4": {"nearest_atoms_Å": {"O": [1.63, 1.63, 1.69]}, "largest_move_of_a_host_atom_Å": 1.61, "the_cell's_moment_μB": 0, "highest_filled_orbital": {"eV": -0.28, "percent_on_the_guest": 0}, "lowest_empty_orbital": {"eV": 4.73, "percent_on_the_guest": 1}}, "+2": {"nearest_atoms_Å": {"O": [1.65, 1.68, 1.69, 1.85]}, "largest_move_of_a_host_atom_Å": 0.98, "the_cell's_moment_μB": 0, "highest_filled_orbital": {"eV": 1.74, "percent_on_the_guest": 17}, "lowest_empty_orbital": {"eV": 4.91, "percent_on_the_guest": 0}}}}, "DD-RSH-CAM": {"moments_and_shares": "Hirshfeld's and Voronoi's, in our DFT code", "by_charge": {"+4": {"nearest_atoms_Å": {"O": [1.62, 1.62, 1.68]}, "largest_move_of_a_host_atom_Å": 1.54, "the_cell's_moment_μB": 0, "highest_filled_orbital": {"eV": -0.28, "percent_on_the_guest": 0}, "lowest_empty_orbital": {"eV": 6.25, "percent_on_the_guest": 1}}, "+2": {"nearest_atoms_Å": {"O": [1.65, 1.68, 1.68, 1.84]}, "largest_move_of_a_host_atom_Å": 0.99, "the_cell's_moment_μB": 0, "highest_filled_orbital": {"eV": 2.23, "percent_on_the_guest": 19}, "lowest_empty_orbital": {"eV": 6.42, "percent_on_the_guest": 0}}}}}, "structure": {"host": {"relaxed_in": "r²SCAN", "relaxed_by": "our DFT code", "cell": {"a": 4.412, "c": 2.87}, "sites": [["Ge", "2a", 0, 0, 0], ["O", "4f", 0.3061, 0.3061, 0]], "starting_structure": "a measured one from the Crystallography Open Database"}, "defect_in_r²SCAN": {"supercell_vectors_Å": [[0.0, 8.823, -5.74], [8.823, 0.0, -5.74], [-8.823, 0.0, -5.74]], "the_16_nearest_atoms_from_the_guest_by_charge_Å": {"+4": [["O", 0.11, 1.6, 0.0], ["O", 0.54, -0.6, -1.42], ["O", 0.54, -0.6, 1.42], ["O", -1.43, -0.95, 0.0], ["Ge", -0.75, -2.1, 1.51], ["Ge", -0.75, -2.1, -1.51], ["O", -2.03, 1.08, 1.42], ["O", -2.03, 1.08, -1.41], ["O", 0.11, -2.82, 0.0], ["Ge", -0.75, 2.53, 1.47], ["Ge", -0.75, 2.53, -1.47], ["O", 2.75, -1.3, 0.0], ["O", 2.46, 1.12, -1.43], ["O", 2.45, 1.13, 1.43], ["Ge", -3.04, 0.33, 0.0], ["Ge", 1.51, 0.26, -2.85]], "+2": [["O", 1.61, -0.37, 0.0], ["O", -0.63, 0.19, -1.54], ["O", -0.64, 0.2, 1.54], ["O", -0.89, -1.63, 0.0], ["Ge", 0.51, 2.13, 0.0], ["Ge", -2.06, -1.06, 1.52], ["Ge", -2.06, -1.06, -1.52], ["O", -2.8, -0.2, 0.0], ["O", -1.2, 2.68, 0.0], ["O", 1.24, 2.14, -1.67], ["O", 1.23, 2.15, 1.67], ["O", 1.13, -2.39, -1.44], ["O", 1.14, -2.39, 1.44], ["Ge", 2.54, -1.09, -1.47], ["Ge", 2.54, -1.09, 1.47], ["Ge", 0.27, 1.18, 2.91]]}}}, "notes": {"on all the methods": ["Charges from +4 to 0 were calculated, in a supercell of 96 atoms whose images lie 10.5 Å apart. There, at one mean-value k-point, away from Γ, VASP relaxed 57 defect structures with PBEsol, and then, with r²SCAN, the best at each charge that the defect held. A relaxation stops, often at its first step in the second functional, once it is predicted to gain under 4 meV more in the first or 8 meV in the second (16 after its first step), and that gain is counted. One that runs out of steps may have up to 50 meV left. The size correction (after Kumagai and Oba) uses a static permittivity of 10.5 to 14.3 by axis. Of the structures in PBEsol, 28 began from random places, at charges of +4, +3 and +2, and one of these came to no usable end. Where PBEsol left other forms near the best there, the lowest few were relaxed in r²SCAN too. Last, four in PBEsol began from the best structure of a nearby charge. That stage found no clearly lower state that is counted. Since the first supercell's size can decide between close structures, one more of them, at a charge of +4, was relaxed in r²SCAN in a larger one too. For the charge +4 such a structure lies 0.31 eV (8% of HSE06's gap) below the earlier choice there, and about level with it in the first supercell. It takes that one's place in both cells. A structure that was replaced didn't go on to the hybrids, in which it could be the lower.", "No run was made at a negative charge, since the search stops where PBEsol shows no level of the defect's own for more electrons, so such a state isn't ruled out.", "Only its likeliest places and some random ones were calculated, so a lower one may have been missed.", "A guest that takes a host atom's site, and leaves that atom between the others, can count as this defect too, but the search often misses such forms. The values aren't compared with those of the two as separate defects, which may cost less.", "Only the nearest neighbours are listed, so longer bonds may be left out.", "Every value leaves out spin–orbit coupling, which in r²SCAN hardly changes the host's gap.", "The host was relaxed with its symmetry kept. On a coarser k-mesh that both codes took, VASP's gap with the supercell's PAW files differs from our DFT code's in HSE06 by −0.042 eV (−1.1%), and in DD-RSH-CAM by −0.134 eV (−2.6%). The conduction-band bottom is set by our DFT code's gap, so depths below it from VASP's cells would change by as much against VASP's own.", "DD-RSH-CAM's share of exact exchange comes from the electronic permittivity in r²SCAN, and wasn't made self-consistent. Fitted to the screening in the random-phase approximation on r²SCAN's bands, its inverse range is 1.53 Å⁻¹.", "The search can still miss a lower structure. In 91 settled defects of a random sample, twelve further random starting structures at each charge that they held lowered the least energy at some Fermi level by over 0.1 eV in 11, in r²SCAN's first supercell. The median of those falls was 0.4 eV (17% of the gap), and the largest 1.9 eV. Counting unstable charges too, 27 of 424 states fell by over 0.1 eV. This record's values include no such further random structures.", "To scale any error here, 0.1 eV is 2.7% of this crystal's gap in HSE06. The tests and other runs of ours that the methods' notes cite mostly used earlier builds of the programs."], "on r²SCAN": ["Aligned by the mean electrostatic potential, HSE06's valence-band top lies 0.94 eV below r²SCAN's, and its conduction-band bottom 0.34 eV above r²SCAN's, whose gap is 2.48 eV with the supercell's settings. Unless it is said below, a deep level stays put while those edges move, so its depth changes by that edge's shift.", "With r²SCAN, VASP also relaxed the states that are stable or nearly so in a larger supercell, of 234 atoms whose images lie 13.5 Å apart, and corrected them likewise. That changed their energies by −0.25 eV at +4, −0.16 eV at +3 and −0.23 eV at +2. The results include those changes, while the structures and the relaxation that follows a capture are the first cell's. Any other charge takes the change of the nearest one that was repeated, or of that one's earlier structure where the larger cell chose another. Counting from the valence-band top, and with the structures that the larger cell chose, the first cell alone gave (+4/+2) at 2.69 eV; (+2/+1) shallow, about 0.087 eV from the conduction-band bottom by a hydrogen-like model; (+1/0) shallow, about 0.022 eV from the conduction-band bottom by a hydrogen-like model. A still larger cell might move the formation energy by up to as much again, either way.", "The level (+4/+2) takes more than one electron at once (negative U), and there the charge +3 lies 0.37 eV higher. The level (+2/+1) is shallow: no deeper state of its electron was found by a search that began in PBEsol, and a hydrogen-like model with a calculated band mass of 0.27 free-electron masses binds it by roughly 0.087 eV. The level (+1/0) is shallow: no deeper state of its electron was found by a search that began in PBEsol, and a hydrogen-like model with a calculated band mass of 0.27 free-electron masses binds it by roughly 0.022 eV.", "At a charge of +2, it has 4 O at 1.65 to 1.85 Å, and one Ge atom has moved 1.0 Å away from it. At a charge of +4, it has 4 O at 1.60 to 1.72 Å, and one Ge atom has moved 1.7 Å away from it.", "From its element at 0 K, whatever else that would form, it costs 3.61 eV less.", "At a charge of +2 the defect can capture a hole from the valence-band top, which frees 2.33 eV. The atoms then move, by 1.8 amu^½ Å in mass-weighted distance, and give 1.46 eV to phonons, so the emission peaks at 0.88 eV. Of that relaxation, 0.34 eV is the correction for the cell's size, mostly for the ions' polarisation beyond it. The motion and its forces are only those within the cell. By the forces that set off that motion, the phonons' mean energy is 80 meV, and so the Huang–Rhys factor is 18. That makes the band 0.80 eV wide at half its height in the cold, and 0.84 eV at 300 K. The two states' parabolas cross 0.13 eV up, which is the classical barrier to capture without light. Any error in HSE06's gap passes into these energies. This capture is at the level (+3/+2), 2.33 eV above the valence-band top and 1.42 eV below the conduction-band bottom. That isn't among the levels above, since the state at a charge of +3 misses being stable by 0.37 eV where it comes nearest. In that state, with one unpaired electron and 31% of the atoms' spin on one Ge, it has 4 O at 1.62 to 1.75 Å, and one Ge atom has moved 1.1 Å away from it. Stiff modes rule the phonons' mean energy, so the Huang–Rhys factor is a lower bound. In our tests of an earlier version of this method in GaN, emission peaks were 0.15 to 0.9 eV too low, or 4 to 26% of its gap.", "O₂ is taken as no richer than at 1000 K and 1 bar, and all else is at 0 K. With the Fermi level less than 1.27 eV above the valence-band top its energy is below zero, so it would form until it had pushed the Fermi level back.", "The size correction reaches 3.1 eV in the first supercell, so the energy at a charge of +4 and +3 is less sure. HSE06 often makes so wide a gap too narrow, by a few tenths of an eV or, in the widest, by over 2 eV, so levels may lie further from one edge or both than is given, and one just inside the true gap may be missed. The edges' error also passes into the formation energies of charged states, and of those with a shallow or localised carrier.", "The chemical potentials rest on energies at 0 K in r²SCAN, by our DFT code, of the elements, the host and any competing phases, each relaxed within its symmetry and searched for lower magnetic states in small cells. Those phases were picked from lists of known and predicted crystals by earlier calculations and learned potentials' estimates, so one may have been missed. Unmeasured cells that seem to be only the host with a little of the guest weren't counted.", "Between the charges +4 and +2 this Si's Bader charge changes by only 0.13 e, so the carriers that make that difference probably lie mostly on the host's atoms."], "on HSE06": ["Our DFT code then relaxed the perfect cell and six of the defect's structures in HSE06, on the same lattice. The perfect cell's atoms moved by up to 0.01 Å, which gained 0.04 eV, and the defect's structures were given the same moves beforehand. The valence-band top and the gap of 3.78 eV are HSE06's by our DFT code for the crystal's own cell, whose atoms were relaxed likewise, but on a k-mesh and with its symmetry kept. That widened the gap by 0.02 eV.", "At each structure's end our DFT code searched for a lower electronic state, with the net spin free. The atoms were held in that search, so it can miss a state that is lower only once they have moved. For the states that count it found none more than 0.03 eV lower.", "With r²SCAN, VASP also relaxed the states that are stable or nearly so in a larger supercell, of 234 atoms whose images lie 13.5 Å apart, and corrected them likewise. That changed their energies by −0.25 eV at +4, −0.16 eV at +3 and −0.23 eV at +2. HSE06 wasn't run in that cell, and its energies at those charges are given the same changes. Any other charge takes the change of the nearest one that was repeated, or of that one's earlier structure where the larger cell chose another.", "As the Fermi level rises through the gap, the defect's charge goes from +4 to +2, then +1, then 0. (+4/+2) lies 2.84 eV above the valence-band top and 0.93 eV below the conduction-band bottom. It takes more than one electron at once (negative U), and there the charge +3 lies 0.50 eV higher. (+2/+1) is shallow: no deeper state of its electron was found, and a hydrogen-like model with a calculated band mass of 0.27 free-electron masses binds it by roughly 0.087 eV. (+1/0) is shallow: no deeper state of its electron was found, and a hydrogen-like model with a calculated band mass of 0.27 free-electron masses binds it by roughly 0.022 eV. No negative state was found to be stable in the gap.", "Counting from the valence-band top, the study from r²SCAN's energies, in HSE06's gap of 3.76 eV on r²SCAN's structure, has (+4/+2) at 2.71 eV; (+2/+1) shallow, about 0.087 eV from the conduction-band bottom by a hydrogen-like model; (+1/0) shallow, about 0.022 eV from the conduction-band bottom by a hydrogen-like model.", "At a charge of +2, it has 4 O at 1.65 to 1.85 Å, and one Ge atom has moved 1.0 Å away from it. At a charge of +4, it has 4 O at 1.60 to 1.69 Å, and one Ge atom has moved 1.6 Å away from it.", "In HSE06 some of the charge is in a band at a charge of +1, so that state is left out.", "The defect's own relaxation in HSE06 gained 0.13 eV at +4, 0.04 eV at +3, 0.04 eV at +2 and 0.15 eV at 0.", "These further numbers aren't settled. A state at a charge of +1 isn't counted, since some of the charge is in a band. If it is counted, then by HSE06's own states, at +4, +3, +2, +1 and 0, (+2/+1) lies 0.69 eV inside the conduction band. The energy of so spread an electron depends on the cell. At its one k-point, the perfect crystal's lowest empty level lies 1.06 eV above the conduction-band bottom, and the electron gains up to 0.15 eV by exchange with itself.", "A shallow level's depth isn't the hybrid's own, since the model takes the mass and permittivity that the study in r²SCAN used. HSE06 often makes so wide a gap too narrow, by a few tenths of an eV or, in the widest, by over 2 eV, so levels may lie further from one edge or both than is given, and one just inside the true gap may be missed."], "on DD-RSH-CAM": ["Our DFT code then relaxed the perfect cell and six of the defect's structures in DD-RSH-CAM, on the same lattice. The perfect cell's atoms moved by up to 0.01 Å, which gained 0.12 eV, and the defect's structures were given the same moves beforehand. The valence-band top and the gap of 5.19 eV are DD-RSH-CAM's by our DFT code for the crystal's own cell, whose atoms were relaxed likewise, but on a k-mesh and with its symmetry kept. That widened the gap by 0.04 eV. DD-RSH-CAM's share of exact exchange falls from 100% at short range to 25% at long range, which is the inverse of the crystal's electronic permittivity, and is half way between at 0.3 Å.", "At each structure's end our DFT code searched for a lower electronic state, with the net spin free. The atoms were held in that search, so it can miss a state that is lower only once they have moved. For the states that count it found none more than 0.03 eV lower.", "With r²SCAN, VASP also relaxed the states that are stable or nearly so in a larger supercell, of 234 atoms whose images lie 13.5 Å apart, and corrected them likewise. That changed their energies by −0.25 eV at +4, −0.16 eV at +3 and −0.23 eV at +2. DD-RSH-CAM wasn't run in that cell, and its energies at those charges are given the same changes. Any other charge takes the change of the nearest one that was repeated, or of that one's earlier structure where the larger cell chose another.", "As the Fermi level rises through the gap, the defect's charge goes from +4 to +2, then +1, then 0. (+4/+2) lies 3.91 eV above the valence-band top and 1.28 eV below the conduction-band bottom. It takes more than one electron at once (negative U), and there the charge +3 lies 0.54 eV higher. (+2/+1) is shallow: no deeper state of its electron was found, and a hydrogen-like model with a calculated band mass of 0.27 free-electron masses binds it by roughly 0.087 eV. (+1/0) is shallow: no deeper state of its electron was found, and a hydrogen-like model with a calculated band mass of 0.27 free-electron masses binds it by roughly 0.022 eV. No negative state was found to be stable in the gap.", "Counting from the valence-band top, the study from r²SCAN's energies, in HSE06's gap of 3.8 eV, has (+4/+2) at 2.71 eV; (+2/+1) shallow, about 0.087 eV from the conduction-band bottom by a hydrogen-like model; (+1/0) shallow, about 0.022 eV from the conduction-band bottom by a hydrogen-like model. That puts (+4/+2) 1.05 eV below HSE06's conduction-band bottom.", "At a charge of +2, it has 4 O at 1.65 to 1.84 Å, and one Ge atom has moved 1.0 Å away from it. At a charge of +4, it has 4 O at 1.60 to 1.68 Å, and one Ge atom has moved 1.5 Å away from it.", "In DD-RSH-CAM some of the charge is in a band at a charge of +1, so that state is left out.", "The defect's own relaxation in DD-RSH-CAM gained 0.30 eV at +4, 0.12 eV at +3, 0.10 eV at +2 and 0.31 eV at 0.", "These further numbers aren't settled. A state at a charge of +1 isn't counted, since some of the charge is in a band. If it is counted, then by DD-RSH-CAM's own states, at +4, +3, +2, +1 and 0, (+2/+1) lies 0.46 eV inside the conduction band. The energy of so spread an electron depends on the cell. At its one k-point, the perfect crystal's lowest empty level lies 1.17 eV above the conduction-band bottom, and the electron gains up to 0.46 eV by exchange with itself.", "A shallow level's depth isn't the hybrid's own, since the model takes the mass and permittivity that the study in r²SCAN used. In our tests on oxides of Zn, Cd or main-group metals, DD-RSH-CAM's gap was usually wider than the measured one, in nine of them by 0.7 eV on average. So this gap may be too wide, and levels may lie nearer one edge or both than is given."]}, "run_times": ["HSE06 single point, with a search for lower states, in our DFT code (96 atoms): 311 s on 8 vCPUs (AMD EPYC).", "HSE06 relaxation, with a search for lower states, in our DFT code, 7 runs (96 to 97 atoms): 208 to 3,902 s each on 8 vCPUs (AMD EPYC, Intel Xeon).", "HSE06 band edges of the host in our DFT code (6 atoms): 5 s on 16 vCPUs (AMD EPYC).", "HSE06 relaxation of the host's own cell in our DFT code (6 atoms): 18 s on 8 vCPUs (AMD EPYC).", "HSE06 band edges of the host in our DFT code (6 atoms): 11 s on 8 vCPUs (AMD EPYC).", "DD-RSH-CAM single point, with a search for lower states, in our DFT code (96 atoms): 430 s on 8 vCPUs (AMD EPYC).", "DD-RSH-CAM relaxation, with a search for lower states, in our DFT code, 7 runs (96 to 97 atoms): 293 to 5,684 s each on 8 vCPUs (AMD EPYC, Intel Xeon).", "DD-RSH-CAM band edges of the host in our DFT code (6 atoms): 8 s on 16 vCPUs (AMD EPYC).", "DD-RSH-CAM relaxation of the host's own cell in our DFT code (6 atoms): 23 s on 8 vCPUs (AMD EPYC).", "DD-RSH-CAM band edges of the host in our DFT code (6 atoms): 26 s on 8 vCPUs (AMD EPYC).", "HSE06 single point of a reference in our DFT code (2 atoms): 11 s on 8 vCPUs (AMD EPYC).", "r²SCAN single point, with a search for lower states, in our DFT code, 3 runs (96 to 97 atoms): 46 to 80 s each on 8 vCPUs (AMD EPYC).", "r²SCAN single point of a reference in our DFT code (2 atoms): 3 s on 8 vCPUs (AMD EPYC)."]}